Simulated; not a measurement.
{"formula": "CaCdF4", "space_group": "P4/mmm", "property": "spin–orbit splittings at the band edges", "method": {"name": "r²SCAN with spin–orbit coupling", "program": "dft", "known_error": "In our tests on 11 semiconductors with no atom heavier than tellurium, r²SCAN's split-off energies were typically 5% under the measured ones (in Carrier and Wei, arXiv:cond-mat/0403409), while its gaps are usually too narrow, and its spin splittings have had only one test against measurement (Sakano et al., arXiv:1205.3005)."}, "notes": ["The bands, and so the gap, were made self-consistent with spin–orbit coupling, with no atom moved.", "The crystal has an inversion, which with time reversal keeps every level twofold, so no band's spins are split.", "The remaining notes are on the crystal's structure and ground state.", "The gap of a halide in r²SCAN is typically 25 to 35% too narrow, by our tests."], "structure": {"cell": {"a": 3.829, "c": 5.415}, "sites": [["Ca", "1a", 0, 0, 0], ["Cd", "1d", 0.5, 0.5, 0.5], ["F", "4i", 0, 0.5, 0.2507]], "relaxed_in": "r²SCAN", "starting_structure": "a calculated one from the Alexandria database"}, "values": {"r²SCAN_gap_without_the_coupling_eV": 4.98, "r²SCAN_gap_with_the_coupling_eV": 4.97, "valence_top_at": "A", "conduction_bottom_at": "Γ", "valence_spin_splitting_meV": 0, "valence_spin_splitting_coefficient_α_eV_Å": 0, "conduction_spin_splitting_meV": 0, "conduction_spin_splitting_coefficient_α_eV_Å": 0}, "ground_state": {"method": "r²SCAN", "program": "dft", "energy_above_hull_meV_per_atom": 2, "magnetic_order": "none"}, "notes_on_the_results": {"notes": ["Without the coupling, neither edge is a threefold level that lies clear of the other bands, so no split-off energy is given."]}, "run_times": {"this_property": ["r²SCAN+SOC single point with band energies (6 atoms, 108 k-points, with a search for the band edges over many further k-points): 4 s on 16 vCPUs (AMD EPYC)."]}}